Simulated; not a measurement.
{"subject": "Diffusion of one Ru adatom on Nb(100)", "series": ["Adatoms on Nb(100), in which the adatom changes", "Ru adatoms on metals' bcc (100) faces, in which the substrate's metal changes"], "substrate": "The cell has Nb₉₆ and one adatom, in 13.17 × 13.17 Å at 90°, and is 23.7 Å high. It was cut from the bcc crystal (a = 3.294 Å in r²SCAN+rVV10), and its lowest 32 atoms are held. The clean slab was relaxed in each semilocal method, also from one random shake, which found nothing lower by over 0.02 eV. No other reconstruction was tried, whatever the real face does.", "method": {"r²SCAN+rVV10": "Plane-wave PAW in the DFT code, with a cutoff of 450 eV (the middle of a smooth one), 3 × 3 k-points centred on Γ, Gaussian smearing of 0.15 eV extrapolated to zero, and a dipole correction. Spin is collinear, with a free moment. Each site and saddle is converged to 0.03 eV/Å on DFT's own forces, and each saddle's DFT curvature along its path is negative or nearly zero, unless a doubt says otherwise. Forces had an SCF tolerance of 1e-6 eV an atom, which is looser than the default. Each energy had the default, and the program's search for lower electronic states.", "PBEsol": "Converged in the same way at its own lattice constant (-0.7%), with a cutoff of 420 eV. Its points began at r²SCAN+rVV10's, and it had no search of its own for other sites or paths.", "RPBE": "Converged in the same way at its own lattice constant (+1.1%), with a cutoff of 420 eV. Its points began at r²SCAN+rVV10's, and it had no search of its own for other sites or paths.", "search": "The learned potential PET-MAD-S v1.6.0 and then PET-OMAD-S v1.0.0, corrected to this case's 34 r²SCAN+rVV10 points, proposed the structures. From 5 unlike places it found 2 sites and traced 2 paths between sites, and 2 exchanges with one surface atom, of which DFT followed the lowest if it came within about 0.6 eV of the hops. Every energy here is DFT's, but which sites a saddle joins, and the stability of each point in other directions, rest on that corrected potential.", "left_out": "The energies have no zero-point or thermal part, and no spin–orbit coupling. The cell is neutral, and the surface has no defects but those named."}, "known_errors": ["Against 87 measured barriers on flat faces, mostly of metals, r²SCAN+rVV10's median error is 26% (0.08 eV), more often too high than too low, which misses our mark of 20%. Between cases that share an adatom or a substrate and differ by over 0.1 eV, it has the right order in 169 of 186 pairs, with a mean error of 47% of the mean difference. The measurements have errors too, and those of different laboratories sometimes differ severalfold. On the 67 that all three have, the median errors are 25% in r²SCAN+rVV10, 26% in PBEsol and 19% in RPBE.", "Against 26 measured adsorption energies of metal atoms, nearly all on metals, r²SCAN+rVV10's median error is 26% (0.53 eV; always guessing the measured median gives 15%), and it binds too strongly in 21. That misses our mark of 10%.", "A harder search from other starts, begun on another potential, was made for 24 random cases of this sort. It changed none of 31 barriers by over 0.03 eV, and 2 more had a value in only one of the searches. Rearranged structures are only met by chance, and it met one over 0.1 eV below the usual search's lowest in 1 of those cases. In one its lowest site was 1.6 eV (20%) higher.", "In 15 random cases on flat metals, two more layers with a finer k-mesh and more vacuum changed barriers by a mean of 0.01 eV (2% of their mean size) and at most 0.03 eV, and adsorption energies by a mean of 0.04 eV (1% or less of their mean size) and at most 0.14 eV. In 1 case the larger cell gave no barrier. In one more the two cells' lowest sites were unlike structures, 2.8 eV apart.", "In 11 random cases on flat metals, a wider cell changed barriers by a mean of 0.01 eV (3% of their mean size) and at most 0.07 eV, and adsorption energies by a mean of 0.04 eV (1% of their mean size) and at most 0.11 eV. In one more the two cells' lowest sites were unlike structures, 1.1 eV apart."], "meanings": "An adsorption energy is from the clean slab and the free atom, and is negative where the atom binds. A barrier for hopping is the highest saddle on the lowest route that was found from the adatom's lowest site to a copy of it, less that site's energy. A structure counts as rearranged, and not as a site, if an atom of the slab has left its place, or if the adatom lies over 2 Å below where it would touch the slab from above (by covalent radii). In an exchange the adatom takes a surface atom's place, and that atom becomes the adatom. Its barrier also counts from the lowest site.", "doubts": ["Some of these results are doubtful; see the notes after them."], "energies_eV": {"barrier for hopping, in the easiest direction": {"r²SCAN+rVV10": 1.442, "PBEsol": 1.449, "RPBE": 1.486}, "barrier for exchange with a surface atom": {"r²SCAN+rVV10": 1.746, "PBEsol": 1.677, "RPBE": 1.756}, "adsorption energy": {"r²SCAN+rVV10": -7.421, "PBEsol": -8.443, "RPBE": -6.886}}, "agreement_between_methods": ["The barrier for hopping spans 0.044 eV among these 3 methods, or 3% of their mean size.", "The adsorption energy spans 1.557 eV among these 3 methods, or 21% of their mean size.", "Of the easiest hop and exchange, the easiest hop is lower in r²SCAN+rVV10, PBEsol and RPBE.", "They agree on the sign of each energy that more than one of them gives."], "rates_per_second": {"about": "At 25, 100, 250 and 400 °C, for crossing one copy of that saddle from the site that its barrier counts from, by transition-state theory with no tunnelling or recrossing. Every method takes r²SCAN+rVV10's prefactors, which treat the adatom alone, on a held slab, as a quantum harmonic oscillator. The prefactors haven't been checked against measurements, and an error of 0.1 eV in a barrier changes a rate 49-fold at 25 °C and 5.6-fold at 400 °C.", "hopping, in the easiest direction": {"prefactor": "3.8e12, 3.8e12, 3.8e12, 3.7e12 (from vibrations of 3.4, 3.4 and 5.9 THz at the site, and 4.1 and 4.4 THz across the saddle)", "r²SCAN+rVV10": "1.6e-12, 1.3e-7, 4.8e-2, 6.0e1", "PBEsol": "1.2e-12, 1.0e-7, 4.1e-2, 5.3e1", "RPBE": "2.9e-13, 3.2e-8, 1.8e-2, 2.8e1", "fastest_over_slowest": "5.5, 3.9, 2.7, 2.1"}, "exchange with a surface atom": {"prefactor": "3.8e12, 3.8e12, 3.8e12, 3.7e12 (assumed to be that for hopping in the easiest direction, so these rates may be tenfold off or more)", "r²SCAN+rVV10": "1.2e-17, 9.9e-12, 5.7e-5, 3.2e-1", "PBEsol": "1.7e-16, 8.5e-11, 2.6e-4, 1.0e0", "RPBE": "7.9e-18, 7.3e-12, 4.6e-5, 2.7e-1", "fastest_over_slowest": "22, 12, 5.8, 3.9"}}, "routes_in_r²SCAN+rVV10": {"barrier for hopping, in the easiest direction": "Routes of this height span the whole plane. On the corrected potential one of them has 2 moves, of 1.7 and 1.7 Å, and advances by (-3.3, 0.0) Å.", "barrier for exchange with a surface atom": "On the corrected potential the Nb atom that is pushed out ends 4.3 Å from where the adatom was."}, "sites_and_saddles_in_r²SCAN+rVV10": {"lowest site": {"place": "a fourfold hollow", "nearest_neighbours_A": "4 Nb at 2.55, 1 Nb at 2.99", "height_over_the_clean_slab's_outermost_atom_A": 1.44, "most_displaced_atom_of_the_slab": "Nb, by 0.19 Å", "adatom's_Bader_charge_e": -1.13, "adatom's_Hirshfeld_moment_muB": 0.0, "change_in_the_work_function_eV": 0.0, "atoms_around_the_adatom_A": "Ru 0.00 0.00 0.00; Nb 1.54 -1.55 -1.32; Nb -1.55 1.54 -1.32; Nb 1.55 1.54 -1.32; Nb -1.55 -1.55 -1.32; Nb 0.00 0.00 -2.99"}, "saddle of the hop": {"energy_over_the_lowest_site_eV": 1.442, "place": "0.6 Å from a bridge", "nearest_neighbours_A": "2 Nb at 2.36, 1 Nb at 2.59", "height_over_the_clean_slab's_outermost_atom_A": 0.97, "most_displaced_atom_of_the_slab": "Nb, by 0.58 Å", "adatom's_Bader_charge_e": -1.15, "adatom's_Hirshfeld_moment_muB": 0.33, "cell's_moment_muB": 1.86, "change_in_the_work_function_eV": 0.22, "adatom's_rough_share_of_the_motion_along_the_path": 0.7, "atoms_around_the_adatom_A": "Ru 0.00 0.00 0.00; Nb -2.16 0.62 -0.70; Nb 2.16 0.62 -0.71; Nb 0.00 -0.95 -2.40; Nb -1.60 -2.46 -0.90; Nb 1.60 -2.46 -0.90; Nb 0.00 2.18 -2.22"}, "saddle of the exchange": {"energy_over_the_lowest_site_eV": 1.746, "nearest_neighbours_A": "1 Nb at 2.40, 2 Nb at 2.57, 1 Nb at 2.58", "height_over_the_clean_slab's_outermost_atom_A": 0.46, "most_displaced_atom_of_the_slab": "Nb, by 1.44 Å, with its neighbours 1 Ru at 2.57, 1 Nb at 2.58, 2 Nb at 2.72 Å", "adatom's_Bader_charge_e": -1.24, "adatom's_Hirshfeld_moment_muB": 0.0, "change_in_the_work_function_eV": 0.2, "adatom's_rough_share_of_the_motion_along_the_path": 0.52, "atoms_around_the_adatom_A": "Ru 0.00 0.00 0.00; Nb 0.79 0.79 -2.13; Nb -1.81 -1.81 0.20; Nb 2.39 -0.88 -0.35; Nb -0.88 2.39 -0.35; Nb 0.59 -2.45 -1.78; Nb -2.45 0.60 -1.78; Nb 2.29 2.29 -0.46; Nb -0.91 -0.91 -3.61"}, "end of the exchange": {"nearest_neighbours_A": "1 Nb at 2.40, 1 Nb at 2.59, 2 Nb at 2.67, 1 Nb at 2.82", "height_over_the_clean_slab's_outermost_atom_A": -0.09, "most_displaced_atom_of_the_slab": "Nb, by 2.49 Å, with its neighbours 1 Ru at 2.40, 2 Nb at 2.62, 1 Nb at 2.77 Å", "place": "in the place of the atom that it pushed out", "adatom's_Bader_charge_e": -1.19, "adatom's_Hirshfeld_moment_muB": 0.0, "change_in_the_work_function_eV": -0.05, "atoms_around_the_adatom_A": "Ru 0.00 0.00 0.00; Nb -1.29 -1.29 1.57; Nb -1.51 -1.51 -1.47; Nb -1.49 1.76 -1.35; Nb 1.76 -1.49 -1.35; Nb 1.76 1.76 -1.32; Nb 0.13 0.13 -3.06; Nb -3.08 0.08 0.24; Nb 0.08 -3.08 0.24; Nb 3.40 0.12 0.12; Nb 0.12 3.40 0.12"}, "other site 1": {"energy_over_the_lowest_site_eV": 1.341, "place": "a bridge", "nearest_neighbours_A": "2 Nb at 2.33, 1 Nb at 2.66, 1 Nb at 2.67", "height_over_the_clean_slab's_outermost_atom_A": 0.86, "most_displaced_atom_of_the_slab": "Nb, by 0.68 Å", "adatom's_Bader_charge_e": -1.15, "adatom's_Hirshfeld_moment_muB": 0.28, "cell's_moment_muB": 1.99, "change_in_the_work_function_eV": 0.24, "atoms_around_the_adatom_A": "Ru 0.00 0.00 0.00; Nb -2.26 0.01 -0.57; Nb 2.26 0.01 -0.57; Nb 0.00 -1.54 -2.17; Nb 0.00 1.56 -2.17; Nb 1.65 -3.13 -0.82; Nb -1.65 -3.13 -0.82; Nb -1.65 3.14 -0.82; Nb 1.65 3.14 -0.82"}}, "clean_surface": {"work_function_eV": {"r²SCAN+rVV10": 3.64, "PBEsol": 3.66, "RPBE": 3.39}, "top_layer's_d_band_centre_from_the_Fermi_level_eV": {"r²SCAN+rVV10": {"Nb": 0.66}}}, "free_atom": {"moment_muB": {"r²SCAN+rVV10": 4.0, "PBEsol": 4.0, "RPBE": 4.0}}, "notes_on_the_results": {"doubts": ["For the saddle of the hop and other site 1, the program warned in r²SCAN+rVV10 that it couldn't confirm the electronic state as the lowest."]}, "run_times": ["r²SCAN+rVV10 relaxation of a bulk metal in the DFT code (1 atoms): 10 s on 8 vCPUs (AMD EPYC).", "r²SCAN+rVV10 relaxation of a clean slab (96 atoms): 1,505 s on 16 vCPUs (AMD EPYC).", "search for sites and paths on the learned potential PET-MAD-S v1.6.0 (97 atoms): 319 s on 8 vCPUs (AMD EPYC).", "r²SCAN+rVV10 single points that steer the search in the DFT code, 6 runs (97 atoms): 391 to 1,192 s each on 16 vCPUs (AMD EPYC, Intel Xeon).", "search for sites and paths on the learned potential PET-OMAD-S v1.0.0, corrected to the DFT points so far, 3 runs (97 atoms): 235 to 364 s each on 8 vCPUs (AMD EPYC).", "r²SCAN+rVV10 points that settle a minimum, and its search for lower states, in the DFT code, 3 runs (97 atoms): 1,858 to 3,301 s each on 16 vCPUs (AMD EPYC, Intel Xeon).", "r²SCAN+rVV10 points that settle a saddle, and its search for lower states, in the DFT code, 2 runs (97 atoms): 3,864 to 6,623 s each on 16 vCPUs (AMD EPYC).", "r²SCAN+rVV10 single point of a clean slab, with the search for lower states, in the DFT code (96 atoms): 2,869 s on 16 vCPUs (Intel Xeon).", "r²SCAN+rVV10 states of a free atom in the DFT code (1 atoms): 40 s on 8 vCPUs (AMD EPYC).", "r²SCAN+rVV10 single points for the adatom's vibrations in the DFT code, 2 runs (97 atoms): 471 to 1,360 s each on 16 vCPUs (AMD EPYC, Intel Xeon).", "PBEsol relaxation of a bulk metal in the DFT code (1 atoms): 8 s on 8 vCPUs (AMD EPYC).", "PBEsol relaxation of a clean slab, 2 runs (96 atoms): 76 to 498 s each on 16 vCPUs (Intel Xeon).", "PBEsol single point of a clean slab, with the search for lower states, in the DFT code (96 atoms): 527 s on 16 vCPUs (Intel Xeon).", "PBEsol states of a free atom in the DFT code (1 atoms): 14 s on 8 vCPUs (AMD EPYC).", "PBEsol points that settle a minimum, and its search for lower states, in the DFT code (97 atoms): 372 s on 16 vCPUs (AMD EPYC).", "PBEsol points that settle a saddle, and its search for lower states, in the DFT code, 2 runs (97 atoms): 944 to 1,148 s each on 16 vCPUs (AMD EPYC).", "RPBE relaxation of a bulk metal in the DFT code (1 atoms): 8 s on 8 vCPUs (AMD EPYC).", "RPBE relaxation of a clean slab, 2 runs (96 atoms): 34 to 669 s each on 16 vCPUs (AMD EPYC).", "RPBE single point of a clean slab, with the search for lower states, in the DFT code (96 atoms): 440 s on 16 vCPUs (AMD EPYC).", "RPBE states of a free atom in the DFT code (1 atoms): 16 s on 8 vCPUs (AMD EPYC).", "RPBE points that settle a minimum, and its search for lower states, in the DFT code (97 atoms): 536 s on 16 vCPUs (AMD EPYC).", "RPBE points that settle a saddle, and its search for lower states, in the DFT code, 2 runs (97 atoms): 1,268 to 2,133 s each on 16 vCPUs (Intel Xeon)."]}